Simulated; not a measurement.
{"formula": "BiPdSnO6", "space_group": "P-31c", "property": "Mössbauer parameters", "of": {"nucleus": "119Sn"}, "method": {"name": "r²SCAN", "program": "dft", "known_error": "In our tests its isomer shifts missed 27 measured ones by 0.12 mm/s on average, and its splittings were typically a quarter off, and too large for tin(II)."}, "notes": ["The parameters are for atoms at rest. Velocities are for the γ ray of 23.87 keV. The splitting has the sign of eQVzz, for the excited level's tabulated quadrupole moment Q of −132 mb (Stone, IAEA, INDC(NDS)-0833, 2021).", "The isomer shift is against CaSnO₃ or SnO₂, from the density at the nucleus by a straight line that is fitted to the measured shifts of 27 sites. How well it ranks similar crystals hasn't been tested.", "Spin–orbit coupling is left out, which can move the gradients at and beside Bi and Sn. In our tests it moved some heavy elements' by next to nothing, and Bi's in Bi₂Se₃ by over half."], "structure": {"cell": {"a": 5.279, "c": 9.421}, "sites": [["Bi", "2b", 0, 0, 0], ["Pd", "2c", "1/3", "2/3", 0.25], ["Sn", "2d", "2/3", "1/3", 0.25], ["O", "12i", 0.0105, 0.3626, 0.1328]], "relaxed_in": "r²SCAN", "starting_structure": "a calculated one from the Alexandria database"}, "values": {"sites": {"Sn": {"isomer_shift_mm_per_s": 0.28, "quadrupole_splitting_mm_per_s": -0.41, "Vzz_1e21_V_per_m2": 4.92, "asymmetry": 0, "Vzz_axis": "along c"}}}, "ground_state": {"method": "r²SCAN", "program": "dft", "energy_above_hull_meV_per_atom": 106, "magnetic_order": "none"}, "notes_on_the_results": {"notes": ["By Löwdin's projections, Sn's valence shell holds 0.86 s and 1.48 p electrons, of which the p orbital along the axis of Vzz holds 0.47 electrons, and the two across it 0.50 each on average. These counts move charge from anions to cations, so they compare only between sites with like neighbours, and to about 0.03 electron. In our tests an imbalance of under 0.2 electron followed the gradient poorly. In a few test crystals an s electron was worth about +3.6 mm/s of shift, and a p electron −0.4."]}, "run_times": {"this_property": ["r²SCAN single point with electric field gradients, 2 runs (18 atoms): 10 s (1,008 k-points) and 11 s (600 k-points) on 16 vCPUs (AMD EPYC).", "r²SCAN single point (18 atoms, 600 k-points): 15 s on 16 vCPUs (AMD EPYC).", "Together these used 9.6 vCPU-minutes."]}}